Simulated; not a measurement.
{"formula": "MgPd6Ag3", "space_group": "P2_1/m", "property": "plasma frequency and Fermi velocity", "method": {"name": "r²SCAN", "program": "The DFT code and BoltzTraP2 26.3.1", "known_error": "In our tests on 28 metals, its plasma frequencies missed the measured ones by 13% in the median and were mostly too high, most of all in the magnets Fe and FeSn, at 1.7 and 2.6 times the measured."}, "notes": ["BoltzTraP2 interpolated the bands from 10387 irreducible k-points. The sums over the Fermi surface are at 300 K, without spin–orbit coupling. The plasma frequency is Drude's, unscreened. All electrons are taken to have one mean free path λ, which isn't calculated. Correlations that make electrons heavier are left out."], "structure": {"cell": {"a": 8.833, "b": 3.994, "c": 8.899, "beta": 90.67}, "sites": [["Mg", "2e", 0.0579, 0.25, 0.386], ["Pd", "2e", 0.1384, 0.25, 0.6908], ["Pd", "2e", 0.349, 0.25, 0.2978], ["Pd", "2e", 0.5496, 0.25, 0.9], ["Pd", "2e", 0.7619, 0.25, 0.5049], ["Pd", "2e", 0.848, 0.25, 0.8034], ["Pd", "2e", 0.9534, 0.25, 0.1013], ["Ag", "2e", 0.2491, 0.25, 0.9978], ["Ag", "2e", 0.4468, 0.25, 0.5978], ["Ag", "2e", 0.6544, 0.25, 0.2035]], "relaxed_in": "r²SCAN", "starting_structure": "a calculated one from the Alexandria database"}, "values": {"plasma_frequency_eV": 4.64, "rms_fermi_velocity_1e5_m_per_s": 5.25, "resistivity_times_mean_free_path_1e-16_ohm_m2": 13.5, "lowest_plasma_frequency_eV": 4.19, "highest_plasma_frequency_eV": 4.97, "resistivity_times_mean_free_path_along_best_axis_1e-16_ohm_m2": 11.8, "resistivity_times_mean_free_path_along_worst_axis_1e-16_ohm_m2": 16.1}, "ground_state": {"method": "r²SCAN", "program": "dft", "energy_above_hull_meV_per_atom": 21, "magnetic_order": "none"}, "notes_on_the_results": {"notes": ["The plasma frequency is 4.97 eV at 22° from c, 4.74 along b and 4.19 at 22° from the normal to the bc plane, with a root mean square of 4.64. On their own k-mesh, these sums have 0.47 states per eV and atom at the Fermi level.", "The resistivity times λ is 11.8 × 10⁻¹⁶ Ω m² at 22° from c, 13.1 along b and 16.1 at 22° from the normal to the bc plane, with a harmonic mean of 13.5."]}, "run_times": {"this_property": ["r²SCAN single point with band energies, 39 runs (20 atoms, 168 k-points): from 40 s (bands at 72 k-points) to 2.6 min (bands at 519 k-points) on 16 vCPUs, summing to 61 min.", "BoltzTraP2, band interpolation and Boltzmann transport, 4 runs (20 atoms): from 5 s (10 bands, 72 irreducible k-points) to 14 s (12 bands, 1,342 irreducible k-points) on 4 vCPUs (Intel Xeon), summing to 35 s.", "BoltzTraP2, band interpolation and Boltzmann transport, 2 runs (20 atoms, 12 bands): 30 s (3,729 irreducible k-points) and 4.8 min (10,387 irreducible k-points) on 32 vCPUs.", "Together these used 19 vCPU-hours."]}}